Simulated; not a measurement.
{"formula": "TlPH2Se2", "space_group": "C2/m", "property": "one free layer's structure and bands, and the energy to peel it off the crystal", "method": {"name": "r²SCAN+rVV10, with HSE06 for the gap that is marked so", "program": "dft", "known_error": "In our tests its exfoliation energies lay within the wide scatter of measurements for three crystals and 35% under the one measurement for a fourth, the gaps of 11 monolayers were on average a fifth narrower than tunnelling spectra give on a substrate (which itself narrows them), and the ionisation energies of three dichalcogenides were within 0.15 eV of the usual values on a substrate, so that with the narrow gaps their affinities came out 0.4 to 0.6 eV too large, while wide-gap BN's ionisation energy was 1.5 eV too small. Those tests were all without HSE06."}, "notes": ["Energies are for each Å² that the layer has in the crystal.", "Here k is in the reciprocal vectors of the layer's cell.", "The layer's other figures leave out spin–orbit coupling.", "The shortest contact between the crystal's layers is H–H.", "The layer was relaxed with about 14 Å of vacuum between its images, keeping its symmetry, and wasn't tested for distortions or unstable vibrations. Its cell is converged to about 0.3% by its stress, with any steps made between relaxations in fixed cells.", "The space group and the ground state are the bulk crystal's, as are the sizes of the errors in the later notes, though their warnings about the method hold for the layer too.", "The remaining notes are on the crystal's structure and ground state.", "The gap in r²SCAN+rVV10 is typically 20 to 30% too narrow, by our tests.", "With spin–orbit coupling a gap in r²SCAN+rVV10 is usually too narrow, so it needn't be nearer the real one than the gap without."], "caution": "Some of these results are doubtful; see the notes after them.", "values": {"exfoliation_energy_meV_per_Å2": 18.2, "exfoliation_energy_meV_per_atom": 71, "exfoliation_energy_without_relaxing_the_layer_meV_per_Å2": 22.6, "layer_band_gap_eV": 2.23, "layer_gap_is_direct": true, "layer_valence_top_at": "k = (0.5, −0.5)", "layer_conduction_bottom_at": "k = (0.5, −0.5)", "layer_band_gap_hse06_eV": 2.6, "layer_band_gap_with_spin_orbit_eV": 2.05, "layer_ionisation_energy_eV": 5.59, "layer_electron_affinity_eV": 3.36, "layer_magnetic_order": "none", "layer_thickness_between_outermost_nuclei_Å": 4.97, "layer_strain_when_freed_percent": {"least": -6.1, "greatest": -0.8}, "layer_spacing_in_the_crystal_Å": 5.46, "shortest_contact_between_layers_Å": 2.27}, "structure": {"free_layer": {"layer_group_in_its_standard_setting": "c2/m11", "cell": {"a": 6.821, "b": 6.821, "gamma": 110.5}, "columns": ["element", "x", "y", "height_Å"], "atoms": [["Tl", 0.2455, 0.2455, 0.0], ["Tl", 0.7546, 0.7546, 0.0], ["P", 0.7577, 0.2423, -1.526], ["P", 0.2423, 0.7577, 1.526], ["H", 0.5482, 0.1713, -1.987], ["H", 0.8287, 0.4518, -1.987], ["H", 0.1713, 0.5482, 1.987], ["H", 0.4518, 0.8287, 1.987], ["Se", 0.9287, 0.0713, -2.486], ["Se", 0.2432, 0.7568, -0.635], ["Se", 0.7568, 0.2432, 0.635], ["Se", 0.0713, 0.9287, 2.486]], "relaxed_in": "r²SCAN+rVV10"}, "bulk_crystal": {"cell": {"a": 11.242, "b": 7.84, "c": 7.156, "beta": 125.91}, "sites": [["Tl", "4g", 0, 0.2567, 0], ["P", "4i", 0.3233, 0, 0.4279], ["H", "8j", 0.0815, 0.3601, 0.4547], ["Se", "4i", 0.158, 0, 0.4907], ["Se", "4i", 0.2524, 0, 0.0749]], "relaxed_in": "r²SCAN+rVV10", "starting_structure": "a calculated one, made by putting other elements into a structure from the Materials Project or the Crystallography Open Database and relaxing it with the learned potential PET-OMat"}}, "ground_state": {"method": "r²SCAN+rVV10", "program": "dft", "energy_above_hull_meV_per_atom": 14, "magnetic_order": "none"}, "notes_on_the_results": {"notes": ["Where the edges lie is less sure than the gap, since other valleys may come close.", "In HSE06, by the DFT code, at the same positions and without spin–orbit coupling, the layer's gap is 2.60 eV, direct or nearly so. The crystal's gap in HSE06 is 2.29 eV.", "In the DFT code's r²SCAN+rVV10, the layer's gap is 2.05 eV with spin–orbit coupling and 2.23 eV without.", "The remaining notes are on the crystal's structure and ground state.", "The crystal's relaxation moved far from the starting structure."]}, "run_times": {"this_property": ["r²SCAN+rVV10 single point, 11 runs (12 atoms): from 8 s (9 k-points, cell with vacuum) to 44 s (80 k-points) on 4 vCPUs (Intel Xeon), summing to 5.2 min.", "r²SCAN+rVV10 single point, 2 runs (12 atoms, 80 k-points): 10 to 13 s each on 16 vCPUs (Intel Xeon).", "r²SCAN+rVV10 relaxation in a fixed cell, 9 runs (12 atoms): from 9 s (16 k-points, cell with vacuum, 5 steps) to 34 s (80 k-points, 7 steps) on 16 vCPUs (Intel Xeon), summing to 2.8 min.", "r²SCAN+rVV10 single point with band energies, 4 runs (12 atoms, 16 k-points, cell with vacuum): from 6 s (bands at 12 k-points) to 27 s (bands at 33 k-points) on 16 vCPUs (Intel Xeon), summing to 55 s.", "HSE06 single point with band energies (12 atoms, 16 k-points, bands at 4 k-points, cell with vacuum): 28 s on 32 vCPUs (Intel Xeon).", "HSE06 single point with band energies (12 atoms, 36 k-points, bands at 3 k-points): 14 s on 16 vCPUs (Intel Xeon).", "r²SCAN+rVV10+SOC single point with band energies, 2 runs (12 atoms, 9 k-points, cell with vacuum): 18 s (bands at 11 k-points) and 29 s (with a search for the band edges over many further k-points) on 16 vCPUs (Intel Xeon).", "Together these used 2.0 vCPU-hours."]}}